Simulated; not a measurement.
{"formula": "LaFeC2", "space_group": "P4_1", "property": "altermagnetism and spin splitting", "method": {"name": "r²SCAN", "program": "The DFT code and BoltzTraP2 26.3.1", "known_error": "Its classing of a given order agreed with a second analysis for all 137 antiferromagnets in our tests, and r²SCAN overstated the largest splitting by 40% in the one metal that we set against photoemission (Yang et al., arXiv:2405.12575)."}, "notes": ["In the calculated order, spins are opposed in all of the Fe–Fe pairs at 3.83 Å and in none at 3.90 Å. The real crystal's pattern can be another.", "The remaining notes are on the crystal's structure and ground state.", "r²SCAN puts the magnetic metals Cr, Fe and Co too low in energy beside many of their compounds, so one that has been made can seem unstable, most of all where that element is among its competing phases.", "r²SCAN can give a metal moments that are too large, or that the real one lacks, and can choose the wrong order."], "caution": "The crystal's structure or ground state is in some doubt; see the notes after the results.", "structure": {"cell": {"a": 3.896, "c": 14.724}, "sites": [["La", "4a", 0.149, 0.1551, 0], ["Fe", "4a", 0.3494, 0.3776, 0.3975], ["C", "4a", 0.1347, 0.3493, 0.6087], ["C", "4a", 0.3454, 0.3576, 0.5321]], "relaxed_in": "r²SCAN", "starting_structure": "a calculated one from the Alexandria database"}, "values": {"is_altermagnet": true, "largest_spin_moment_within_a_sphere_μB": 1.73, "wave_type": "d", "mean_splitting_in_the_top_1_eV_of_filled_states_eV": 0.181, "mean_splitting_in_the_bottom_1_eV_of_empty_states_eV": 0.22, "largest_splitting_in_those_filled_states_eV": 0.605, "largest_spin_polarisation_of_a_current_percent": null, "is_clearly_below_other_sorts_of_order": null, "best_other_order_less_best_altermagnet_meV_per_magnetic_atom": 6.1}, "ground_state": {"method": "r²SCAN", "program": "dft", "energy_above_hull_meV_per_atom": 42, "magnetic_order": "antiferromagnetic"}, "notes_on_the_results": {"notes": ["It is an altermagnet, of d-wave type. No translation or inversion takes one spin's atoms to the other's, but a fourfold screw rotation does. So the two spins' bands are split, with a sign that changes across two surfaces through Γ. Of the orders that were searched, the best that isn't an altermagnet lies 6.1 meV per Fe higher. An order that alternates from cell to cell is no altermagnet. For each of the 5 distinct ways to double the cell, the one that is most like this order was also run, with no atom moved from this order's own relaxed structure. The lowest of those, which alternates across the (001) planes, lies 16 meV per Fe higher. The energy that is given for the best other order counts the lowest of the doubled cells too.", "The splittings leave out spin–orbit coupling, and are between each band and the same band of the other spin at its k-point. A mean splitting is over a mesh of 1,009 k-points that is skewed to keep off the planes where symmetry allows no splitting. The largest splitting found in the top 1 eV of the filled states is 0.61 eV, between −0.97 and −0.37 eV from the Fermi level, at R. Bands are paired in order of energy, which understates a splitting where they cross. By BoltzTraP2, at 300 K and with one relaxation time for both spins, a current is polarised by up to 27%, one way roughly along [0 1 0] and the other way roughly along [1 0 0]. The k-mesh may not resolve this, with under 0.05 states per eV per atom at the Fermi level. The figure isn't given as a value.", "The remaining notes are on the crystal's structure and ground state.", "Another structure of this formula, one built by analogy in space group Amm2, lies 13 meV per atom below the crystal."]}, "run_times": {"this_property": ["r²SCAN single point with band energies (16 atoms, 400 k-points, bands at 504 k-points, spin-polarised): 2.6 min on 16 vCPUs (AMD EPYC).", "BoltzTraP2, band interpolation and Boltzmann transport for one spin (16 atoms, 8 bands, 292 irreducible k-points): 4 s on 16 vCPUs (AMD EPYC).", "r²SCAN single point, 6 runs (spin-polarised): from 40 s (16 atoms, 256 k-points) to 2.5 min (32 atoms, 128 k-points) on 16 vCPUs, summing to 8.2 min.", "Together these used 2.9 vCPU-hours."]}}